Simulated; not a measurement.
{"material": "amorphous SiO₂/largely crystalline HfO₂ with an oxide layer of 75% Zr and 25% Pb", "family": "dipole layers between amorphous silica and largely crystalline hafnia", "design": {"dopant": "Zr", "codopant": "Pb", "share": 25}, "added_cations_1e14_per_cm2": {"Pb": 1.81, "Zr": 5.44}, "method": "Learned potentials made this structure. NEP89 quenched the two films, and PET-MAD relaxed them, and then, with every mass set to 25 u, melted the middle of the stack at 5000 K, held it at 3200 K for 4.5 ps, cooled it to 1400 K in 9 ps and then to 100 K, and relaxed it. r²SCAN at 500 eV (PAW, Γ point, dipole correction) then relaxed it for up to 12 steps, towards 0.12 eV/Å. Atoms tagged 0 stayed where the potentials put them, and those tagged 2 moved as one body. The undoped stacks' and crystalline oxides' values were calculated beforehand in the DFT code, with the same PAW files. A threshold shift is the vacuum step of a blank, which is the same stack with a layer of HfO₂, less this stack's.", "check_against_measurements": "This method missed its check: for six elements, differences between mean shifts were 0.32 V off, where 0.25 was allowed and predicting no change gives 0.44. That supports a large change's direction, and not its size. The other quantities are unchecked. No measured shift was compared for Pb. No measured shift was compared for Zr.", "limits": "There is no silicon channel, gate metal or fixed charge, and the layer was put at the interface by hand. The potentials have no explicit long-range electrostatics. PET-MAD's energies favour large dipoles more than r²SCAN's do, so it probably exaggerates differences between layers. The slab's free faces can set its gap. The melt's height is fixed by an assumed volume for each oxide, which the added thickness mostly repeats.", "note": "This is one small glass. Its step scatters from glass to glass by 0.6 to 1.2 V, depending on the layer, so only the mean of many is a prediction. A state's shares are as the DFT code divides it among the atoms, and another division would give other shares.", "zero_of_the_shifts": "The blank only adds HfO₂ to HfO₂, which should shift nothing, yet its vacuum step lies 0.26 ± 0.05 V from that of the stack with no layer, for an unknown cause. So the zero of these shifts is unsure by about that much, and those from the blank were mostly more negative than the measured ones. This layer's mean shift is negative from the blank and positive from the stack with no layer, so the calculation doesn't show which way it moves a threshold.", "threshold_shift_of_all_cells_V": {"mean": -0.246, "standard_error": 0.059, "cells": 128, "mean_from_the_stack_with_no_layer": 0.019}, "r2SCAN": {"vacuum_step_hafnia_less_silica_eV": -1.092, "slab_gap_eV": 4.235, "highest_filled_state_shares": {"Si": 0.04, "O": 0.92, "Hf": 0.0, "Zr": 0.0, "Pb": 0.04}, "lowest_empty_state_shares": {"Si": 0.01, "O": 0.36, "Hf": 0.18, "Zr": 0.39, "Pb": 0.06}, "threshold_shift_V": -0.416, "largest_force_left_eV_per_angstrom": 0.132, "dopants": {"Pb": {"effective_coordination_number": 3.44, "oxygen_bond_angstrom": 2.31, "share_of_its_oxygens_on_Si": 0.43, "share_of_its_oxygens_on_Hf": 0.71}, "Zr": {"effective_coordination_number": 5.02, "oxygen_bond_angstrom": 2.054, "share_of_its_oxygens_on_Si": 0.26, "share_of_its_oxygens_on_Hf": 0.7}}, "Si_O_Si_bridges": 43, "oxygens_on_one_Si": 10, "O_O_bonds": 0}, "structure_from_the_learned_potentials": {"cell_angstrom": [10.5, 10.5, 30.0], "elements": "Si O O O O O O Si O Si O O Si O Si Si O O O O O O O Si O Si Si Si O Si O O Si O Si O O O Si Si O O O O O O Si Si O O O O O O Si Si O O O O O Si Si O O O O Si O Si O Si O Hf Hf O Hf Hf Hf O O Hf Hf O O Hf Hf O Hf O O O O O O O Hf O Hf Hf O O O Hf O O O O O O Hf O O Hf O O O Hf O O O Hf O O O Hf O Hf O O O O O O O Hf Hf O Hf Hf O O O O O O O O O Zr O Zr O Pb O Pb Zr O O O O Zr Zr O Zr O", "tags": "0001010101010001011001101010100111000001011010011110001100101100101111101222212122212212112121222111122122112211111112222221122111212121122121111111111111111111111111", "positions_angstrom": [[4.192, 7.309, 6.594], [10.113, 2.678, 7.27], [5.676, 0.878, 5.472], [6.821, 5.753, 13.05], [7.445, 2.252, 6.977], [3.103, 4.676, 12.063], [2.158, 2.069, 6.748], [6.41, 9.172, 11.528], [2.629, 6.923, 6.366], [10.184, 7.145, 13.538], [1.363, 6.406, 8.694], [4.849, 5.928, 10.265], [7.486, 5.762, 8.928], [6.693, 7.176, 8.815], [5.198, 10.013, 6.291], [8.398, 0.274, 10.111], [8.448, 8.192, 6.727], [7.734, 5.475, 10.526], [0.46, 5.309, 10.765], [10.499, 6.681, 6.326], [5.989, 3.708, 5.604], [2.393, 7.274, 10.889], [9.702, 8.637, 13.035], [3.377, 1.341, 7.544], [1.422, 9.466, 11.963], [1.363, 6.176, 7.066], [4.535, 5.962, 15.441], [5.959, 2.256, 6.354], [5.976, 9.521, 13.031], [1.162, 3.162, 7.43], [6.44, 9.789, 7.312], [9.226, 6.144, 12.649], [0.987, 6.686, 10.228], [7.051, 0.099, 11.0], [8.837, 1.728, 7.574], [5.156, 6.067, 6.234], [8.263, 9.516, 9.13], [6.666, 4.734, 7.974], [5.213, 7.354, 9.432], [2.216, 8.072, 12.29], [4.788, 8.552, 5.687], [5.525, 3.891, 12.025], [2.064, 2.348, 11.421], [4.737, 2.256, 7.454], [7.232, 3.203, 13.992], [1.644, 3.34, 8.985], [6.424, 5.077, 6.38], [6.171, 4.311, 13.458], [5.111, 4.648, 14.664], [2.922, 6.177, 15.323], [0.738, 3.807, 13.206], [8.926, 6.031, 8.244], [8.643, 1.626, 9.182], [3.774, 10.405, 6.96], [4.383, 4.547, 11.054], [7.779, 6.376, 11.924], [4.245, 7.67, 8.191], [7.83, 5.786, 5.879], [5.265, 8.603, 10.494], [1.404, 4.589, 6.743], [10.398, 7.93, 10.516], [10.372, 9.159, 11.612], [8.938, 6.659, 6.734], [8.978, 0.225, 6.962], [10.161, 6.736, 15.098], [2.813, 1.052, 9.041], [4.022, 3.363, 9.987], [2.652, 2.473, 9.919], [9.672, 0.023, 11.081], [2.208, 3.441, 12.706], [6.137, 4.264, 18.948], [8.029, 9.513, 7.52], [0.655, 8.459, 16.985], [9.576, 1.488, 24.102], [4.329, 9.321, 23.001], [0.83, 7.882, 24.525], [6.078, 1.486, 24.102], [0.678, 3.267, 18.712], [9.576, 6.737, 24.101], [4.17, 1.597, 20.246], [2.578, 8.205, 22.708], [7.826, 9.324, 23.004], [2.578, 6.734, 24.098], [4.35, 4.33, 20.855], [0.824, 5.442, 24.467], [0.828, 4.071, 22.999], [9.609, 5.739, 20.445], [7.822, 5.444, 24.474], [2.583, 0.302, 20.416], [0.791, 9.601, 20.876], [7.829, 2.636, 24.528], [1.796, 0.078, 15.479], [6.078, 2.957, 22.713], [2.39, 6.952, 18.332], [7.829, 7.886, 24.528], [4.327, 7.883, 24.527], [7.826, 4.074, 23.002], [9.588, 9.711, 18.839], [7.887, 8.322, 19.319], [6.043, 0.356, 20.41], [7.781, 9.573, 20.878], [2.578, 2.954, 22.707], [4.326, 2.633, 24.526], [5.356, 0.36, 17.19], [7.823, 0.195, 24.477], [9.566, 0.235, 22.517], [6.484, 6.983, 18.696], [9.569, 1.888, 18.727], [0.83, 2.633, 24.526], [2.573, 0.23, 22.516], [2.584, 5.59, 20.311], [7.818, 4.31, 20.867], [6.191, 9.598, 18.782], [4.465, 3.129, 19.017], [9.503, 7.125, 18.835], [4.318, 6.746, 20.122], [7.86, 1.554, 20.611], [0.828, 9.321, 23.0], [9.576, 8.209, 22.713], [6.073, 0.234, 22.516], [0.824, 0.192, 24.469], [4.328, 4.072, 23.0], [2.574, 5.48, 22.515], [7.939, 3.204, 16.981], [1.366, 2.017, 17.208], [6.078, 6.734, 24.101], [6.072, 5.483, 22.515], [6.142, 5.695, 20.404], [1.047, 1.664, 20.195], [0.772, 4.338, 20.721], [4.328, 0.192, 24.472], [4.518, 9.011, 16.823], [6.079, 8.208, 22.713], [2.125, 9.932, 18.676], [9.565, 5.484, 22.516], [7.826, 2.983, 19.152], [9.705, 0.593, 20.354], [9.577, 2.959, 22.713], [2.578, 1.485, 24.099], [1.32, 6.589, 16.368], [4.327, 5.441, 24.471], [7.854, 6.883, 20.776], [9.373, 4.415, 18.91], [2.642, 4.072, 18.896], [4.731, 5.866, 17.062], [6.164, 1.678, 18.733], [4.333, 9.659, 20.881], [2.96, 2.735, 13.957], [1.252, 7.085, 13.166], [4.729, 9.087, 14.481], [3.46, 8.46, 13.186], [0.445, 0.145, 16.853], [9.634, 0.962, 15.641], [8.732, 5.467, 16.861], [4.449, 0.505, 15.258], [9.821, 3.74, 11.578], [0.839, 8.332, 19.082], [4.115, 2.065, 17.276], [5.358, 7.26, 14.952], [0.933, 6.841, 20.53], [6.928, 0.465, 16.101], [7.977, 1.985, 15.48], [2.86, 1.72, 15.622], [0.556, 4.952, 17.142], [4.545, 7.497, 18.162], [7.47, 7.917, 11.596]]}, "structure_after_r2SCAN": {"cell_angstrom": [10.5, 10.5, 30.0], "elements": "Si O O O O O O Si O Si O O Si O Si Si O O O O O O O Si O Si Si Si O Si O O Si O Si O O O Si Si O O O O O O Si Si O O O O O O Si Si O O O O O Si Si O O O O Si O Si O Si O Hf Hf O Hf Hf Hf O O Hf Hf O O Hf Hf O Hf O O O O O O O Hf O Hf Hf O O O Hf O O O O O O Hf O O Hf O O O Hf O O O Hf O O O Hf O Hf O O O O O O O Hf Hf O Hf Hf O O O O O O O O O Zr O Zr O Pb O Pb Zr O O O O Zr Zr O Zr O", "tags": "0001010101010001011001101010100111000001011010011110001100101100101111101222212122212212112121222111122122112211111112222221122111212121122121111111111111111111111111", "positions_angstrom": [[4.192, 7.309, 6.594], [10.113, 2.678, 7.27], [5.676, 0.878, 5.472], [6.762, 5.924, 12.925], [7.445, 2.252, 6.977], [3.128, 4.736, 11.954], [2.158, 2.069, 6.748], [6.469, 9.132, 11.505], [2.629, 6.923, 6.366], [10.159, 7.19, 13.488], [1.363, 6.406, 8.694], [4.857, 5.925, 10.202], [7.486, 5.762, 8.928], [6.693, 7.176, 8.815], [5.198, 10.013, 6.291], [8.409, 0.274, 10.11], [8.448, 8.192, 6.727], [7.767, 5.445, 10.504], [0.489, 5.375, 10.812], [10.499, 6.681, 6.326], [5.989, 3.708, 5.604], [2.418, 7.291, 10.926], [9.715, 8.681, 12.978], [3.377, 1.341, 7.544], [1.475, 9.48, 12.0], [1.363, 6.176, 7.066], [4.567, 5.638, 15.4], [5.959, 2.256, 6.354], [6.088, 9.282, 13.056], [1.162, 3.162, 7.43], [6.44, 9.789, 7.312], [9.24, 6.176, 12.596], [1.027, 6.724, 10.226], [7.084, 0.095, 11.04], [8.837, 1.728, 7.574], [5.156, 6.067, 6.234], [8.263, 9.516, 9.13], [6.666, 4.734, 7.974], [5.213, 7.354, 9.432], [2.257, 8.078, 12.333], [4.788, 8.552, 5.687], [5.607, 3.918, 11.894], [2.032, 2.396, 11.383], [4.737, 2.256, 7.454], [7.597, 3.412, 13.623], [1.644, 3.34, 8.985], [6.424, 5.077, 6.38], [6.35, 4.373, 13.258], [5.363, 4.53, 14.54], [3.006, 5.79, 15.058], [0.769, 3.852, 13.17], [8.926, 6.031, 8.244], [8.643, 1.626, 9.182], [3.774, 10.405, 6.96], [4.413, 4.547, 10.978], [7.831, 6.428, 11.832], [4.245, 7.67, 8.191], [7.83, 5.786, 5.879], [5.283, 8.595, 10.502], [1.404, 4.589, 6.743], [10.468, 7.99, 10.483], [10.432, 9.206, 11.586], [8.938, 6.659, 6.734], [8.978, 0.225, 6.962], [10.081, 6.77, 15.031], [2.813, 1.052, 9.041], [4.039, 3.34, 9.948], [2.662, 2.473, 9.9], [9.722, 0.055, 11.043], [2.231, 3.526, 12.626], [6.584, 4.541, 18.586], [8.029, 9.513, 7.52], [0.92, 8.559, 16.59], [9.917, 1.7, 23.715], [4.669, 9.534, 22.614], [1.17, 8.094, 24.138], [6.418, 1.698, 23.716], [0.975, 3.43, 18.322], [9.917, 6.95, 23.714], [4.467, 1.814, 19.694], [2.919, 8.417, 22.322], [8.167, 9.536, 22.617], [2.918, 6.946, 23.711], [4.718, 4.537, 20.45], [1.165, 5.654, 24.081], [1.168, 4.283, 22.612], [9.93, 5.943, 20.075], [8.163, 5.656, 24.088], [2.921, 0.522, 20.0], [1.12, 9.762, 20.49], [8.169, 2.848, 24.141], [2.207, 0.063, 15.22], [6.418, 3.169, 22.326], [2.653, 7.071, 17.816], [8.169, 8.098, 24.142], [4.667, 8.095, 24.14], [8.167, 4.286, 22.615], [9.938, 9.898, 18.428], [8.22, 8.573, 18.92], [6.356, 0.63, 20.028], [8.171, 9.771, 20.508], [2.918, 3.166, 22.32], [4.666, 2.845, 24.14], [5.797, 0.624, 16.861], [8.163, 0.407, 24.09], [9.906, 0.447, 22.13], [6.757, 7.256, 18.223], [9.881, 2.068, 18.398], [1.17, 2.845, 24.139], [2.914, 0.442, 22.129], [2.895, 5.712, 19.958], [8.156, 4.535, 20.53], [6.751, 9.994, 18.391], [4.835, 3.472, 18.493], [9.83, 7.319, 18.476], [4.604, 6.897, 19.61], [8.18, 1.755, 20.288], [1.169, 9.533, 22.613], [9.917, 8.421, 22.326], [6.413, 0.446, 22.13], [1.165, 0.404, 24.083], [4.668, 4.284, 22.613], [2.915, 5.692, 22.128], [8.304, 3.362, 16.623], [1.689, 2.111, 16.868], [6.418, 6.947, 23.714], [6.412, 5.695, 22.128], [6.465, 5.936, 20.03], [1.357, 1.829, 19.864], [1.071, 4.533, 20.374], [4.668, 0.404, 24.085], [4.891, 9.255, 16.706], [6.419, 8.42, 22.326], [2.368, 10.134, 18.271], [9.906, 5.696, 22.129], [8.175, 3.173, 18.85], [10.038, 0.754, 19.994], [9.918, 3.171, 22.326], [2.918, 1.697, 23.713], [1.471, 6.586, 16.023], [4.668, 5.653, 24.084], [8.145, 7.104, 20.355], [9.672, 4.609, 18.586], [2.904, 4.171, 18.607], [4.76, 5.359, 17.0], [6.503, 2.0, 18.36], [4.692, 9.896, 20.487], [3.133, 2.846, 13.76], [1.269, 7.139, 13.262], [4.782, 9.106, 14.508], [3.521, 8.376, 13.231], [0.776, 0.191, 16.536], [10.037, 1.082, 15.282], [8.703, 5.664, 16.643], [4.792, 0.578, 14.963], [9.904, 3.696, 11.469], [1.17, 8.481, 18.685], [4.501, 2.275, 16.861], [5.183, 7.169, 15.37], [1.3, 7.014, 20.126], [7.309, 0.734, 15.704], [8.44, 2.179, 15.105], [3.158, 1.784, 15.378], [0.803, 4.992, 16.839], [4.812, 7.425, 17.598], [7.6, 7.953, 11.418]]}, "run_times": ["melt and quench of 2 cells with the learned potential PET-MAD, 64 runs (166 atoms): 2,293 to 5,320 s each on 4 vCPUs (AMD EPYC, Intel Xeon).", "r²SCAN relaxation, 128 runs (166 atoms): 128 to 1,080 s each on 16 vCPUs (AMD EPYC, Intel Xeon).", "HSE06 single point, 4 runs (166 atoms): 468 to 737 s each on 16 vCPUs (AMD EPYC, Intel Xeon)."]}